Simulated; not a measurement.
{"formula": "C4H8N12O6", "space_group": "P2_1/c", "property": "Bader charges", "method": {"name": "r²SCAN+rVV10, with Bader's analysis of the density", "program": "our DFT code", "known_error": "In our tests on over 100 crystals, our DFT code's and VASP's mean charges of an element differed by 0.01 e in the median, and by about 0.3 e at most, in perchlorates, where our DFT code's match a calculation with all the electrons."}, "notes": ["Sites are numbered by element in the order of the structure's list, and are given only where an element's atoms differ by 0.05 e or more.", "A Bader charge is not an oxidation state: in a salt it's usually smaller, and in an alloy it also counts how the atoms share the space.", "Our own script averages the atoms' charges, and gives any maximum of the density on a bond between two like atoms of a non-metal or metalloid to those atoms.", "The remaining notes are on the crystal's structure and ground state.", "In a crystal of molecules, the gap in r²SCAN+rVV10 was typically 35 to 45% narrower than by G₀W₀ in our tests."], "structure": {"cell": {"a": 7.219, "b": 8.819, "c": 9.967, "beta": 118.04}, "sites": [["C", "4e", 0.0212, 0.213, 0.4661], ["C", "4e", 0.2187, 0.1752, 0.8766], ["H", "4e", 0.0839, 0.6992, 0.9854], ["H", "4e", 0.3068, 0.1049, 0.3329], ["H", "4e", 0.2938, 0.5416, 0.3606], ["H", "4e", 0.4134, 0.0928, 0.797], ["O", "4e", 0.2848, 0.7469, 0.8798], ["O", "4e", 0.3936, 0.5698, 0.7805], ["O", "4e", 0.4886, 0.2017, 0.1989], ["N", "4e", 0.0542, 0.0029, 0.9665], ["N", "4e", 0.0855, 0.1477, 0.937], ["N", "4e", 0.1028, 0.1048, 0.4242], ["N", "4e", 0.2236, 0.1735, 0.3684], ["N", "4e", 0.3139, 0.4303, 0.3408], ["N", "4e", 0.3965, 0.7053, 0.8212]], "relaxed_in": "r²SCAN+rVV10", "starting_structure": "a measured one from the Crystallography Open Database"}, "values": {"mean_charges_e": {"C": 1.41, "H": 0.47, "O": -0.58, "N": -0.49}, "charges_of_unlike_sites_e": {"C1": 1.05, "C2": 1.77, "H1": 0.23, "H2": 0.56, "H3": 0.53, "H4": 0.54, "N1": 0.01, "N2": -0.89, "N3": -0.71, "N4": -0.89, "N5": -1.33, "N6": 0.87}, "mean_basin_volumes_Å3": {"C": 6.4, "H": 2.8, "O": 15.2, "N": 11.6}}, "ground_state": {"method": "r²SCAN+rVV10", "program": "our DFT code", "energy_above_hull_meV_per_atom": 501, "magnetic_order": "none"}, "notes_on_the_results": {"notes": ["The remaining notes are on the crystal's structure and ground state.", "Its volume ends 7% smaller than in the measured structure from which it began. The calculation leaves out thermal and zero-point expansion."]}, "run_times": {"this_property": ["Our DFT code, r²SCAN+rVV10 single point with Bader charges (60 atoms, 72 k-points): 56 s on 16 vCPUs (Intel Xeon)."]}}